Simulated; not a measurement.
{"formula": "Pd2In2O7", "space_group": "Fd-3m", "property": "dielectric response", "method": {"name": "r²SCAN perturbation theory, at 0 K", "program": "dft", "known_error": "In our tests against measurements, in r²SCAN, electronic permittivities over 5, in transition metals' compounds, were typically 16% too high (12 crystals), and static ones under 20 in those compounds were 13% off (10, mostly measured at room temperature)."}, "notes": ["The indices and the reflectance, at normal incidence, hold well below the gap and above the vibrations, and the polarisability is by Clausius and Mossotti's relation.", "Tensors have x along a and y in the plane of a and b, and a Born tensor is that of the atom at its site's listed position, with a row for each direction of the field. An element's sites are numbered in the structure's order.", "The listed frequencies are harmonic, at Γ and transverse, with each degenerate set given once. Stability away from Γ wasn't calculated.", "The remaining notes are on the crystal's structure and ground state.", "The gap of an oxide of Zn, Cd, In or tetravalent Sn in r²SCAN is often half the real one."], "caution": "Some of these results are doubtful; see the notes after them.", "structure": {"origin_choice": 2, "cell": {"a": 9.943}, "sites": [["Pd", "16c", 0, 0, 0], ["In", "16d", 0.5, 0.5, 0.5], ["O", "8b", 0.375, 0.375, 0.375], ["O", "48f", 0.3413, 0.125, 0.125]], "relaxed_in": "r²SCAN", "starting_structure": "a calculated one from the Alexandria database"}, "values": {"static_permittivity": 15.4, "electronic_permittivity": 8.15, "ionic_permittivity": 7.21, "refractive_index": 2.86, "principal_refractive_indices": [2.855, 2.855, 2.855], "birefringence": 0.0, "reflectance_below_the_gap": 0.232, "electronic_polarisability_Å3_per_formula_unit": 20.7, "static_permittivity_tensor": [[15.4, 0, 0], [0, 15.4, 0], [0, 0, 15.4]], "electronic_permittivity_tensor": [[8.15, 0, 0], [0, 8.15, 0], [0, 0, 8.15]], "born_charges_e": [{"site": "Pd", "mean": 2.45, "tensor": [[2.45, -0.92, -0.92], [-0.92, 2.45, -0.92], [-0.92, -0.92, 2.45]]}, {"site": "In", "mean": 3.56, "tensor": [[3.56, -0.13, -0.13], [-0.13, 3.56, -0.13], [-0.13, -0.13, 3.56]]}, {"site": "O1", "mean": -2.26}, {"site": "O2", "mean": -1.63, "tensor": [[-1.04, 0, 0], [0, -1.92, 1.02], [0, 1.02, -1.92]]}], "infrared_active_frequencies_cm-1": [139, 157, 258, 347, 460, 577, 664], "permittivity_that_each_adds": [4.16, 0.77, 0.0, 0.15, 1.04, 0.12, 0.97], "other_optical_frequencies_cm-1": [95, 118, 232, 245, 250, 263, 321, 334, 408, 411, 436, 490, 507, 526, 583, 663, 696, 720], "highest_polar_longitudinal_frequency_cm-1": 709}, "ground_state": {"method": "r²SCAN", "program": "dft", "energy_above_hull_meV_per_atom": 0, "magnetic_order": "none"}, "notes_on_the_results": {"notes": ["The k-mesh may be coarse for the vibrations. It wasn't refined further, since a small error in their forces would change the static permittivity by under 4%.", "Of the 7.21 that the ions add to the mean permittivity, 4.16 comes from the vibration at 139 cm⁻¹ (kinetic energy 50% In and 40% Pd), 1.04 from that at 460 cm⁻¹ (86% O) and 0.97 from that at 664 cm⁻¹ (88% O and 12% Pd). The polar vibrations' mean frequency, weighted by what each adds and taken over inverse squares, is 168 cm⁻¹.", "The lowest optical vibration's kinetic energy is 99% In, and the highest one's 100% O.", "The structure's symmetry forbids piezoelectricity."]}, "run_times": {"this_property": ["r²SCAN DFPT Γ-point phonons, permittivity and Born charges with their ground state (22 atoms, 4×4×4 k-mesh, further k-points of its own for the field's response): 54 s on 16 vCPUs (AMD EPYC)."]}}